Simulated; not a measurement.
{"formula": "SrFe2IrO6(O2)", "space_group": "P-1", "property": "band gap", "method": {"name": "HSE06, without phonons or spin–orbit coupling", "program": "dft", "known_error": "In our tests on 44 magnetic insulators of 3d metals, HSE06 missed the measured gap, mostly an edge of absorption, by 0.7 eV on average, and was usually too wide."}, "notes": ["Whether the gap is direct is judged in the zone of the magnetic cell, which is twice as large as the crystal's primitive cell and folds its bands.", "HSE06 with spin–orbit coupling isn't set up here for magnets.", "Spin–orbit coupling, which is left out, may change this gap.", "An atomic sphere holds only a third to three quarters of a 4d or 5d ion's spin.", "The remaining notes are on the crystal's structure and ground state.", "The ground state's two gaps alone don't show whether spin–orbit coupling has inverted the bands.", "The magnetic orders were compared without spin–orbit coupling, which is strong on Ir, and can change which is lowest.", "r²SCAN+U can choose the wrong magnetic order, or give one to a crystal that really has none."], "caution": "Some of these results are doubtful; see the notes after them.", "values": {"band_gap_eV": 0.9, "gap_type": "direct", "least_direct_gap_eV": 0.9, "band_gap_with_spin_orbit_eV": null, "sizes_of_the_largest_moments_within_atomic_spheres_μB": {"Fe": 3.85, "Ir": 1.1}}, "structure": {"cell": {"a": 4.549, "b": 4.581, "c": 7.093, "alpha": 90.93, "beta": 89.72, "gamma": 91.47}, "sites": [["Sr", "1a", 0, 0, 0], ["Fe", "2i", 0.4819, 0.5149, 0.3008], ["Ir", "1b", 0, 0, 0.5], ["O", "2i", 0.2168, 0.1837, 0.2993], ["O", "2i", 0.1991, 0.2056, 0.7031], ["O", "2i", 0.2846, 0.7001, 0.5069], ["O", "2i", 0.3792, 0.591, 0.0335]], "relaxed_in": "r²SCAN+U (U = 2.5 eV on Fe)", "starting_structure": "a calculated one from the Alexandria database"}, "ground_state": {"method": "r²SCAN+U", "program": "dft", "energy_above_hull_meV_per_atom": 142, "band_gap_eV": 0.0, "band_gap_with_spin_orbit_eV": 0.23, "magnetic_order": "antiferromagnetic"}, "notes_on_the_results": {"notes": ["HSE06 can hold up moments and open a false gap in a compound of a 4d or 5d metal that is really a metal, as many ruthenates and molybdates are.", "The structure was relaxed as a metal's, since r²SCAN+U leaves it no gap.", "The remaining notes are on the crystal's structure and ground state.", "The crystal comes out as a metal with its U, which suits insulators: a U favours moments, and an order of charges or orbitals that would open a gap can be missed."]}, "run_times": {"this_property": ["HSE06 single point with band energies, 3 runs (24 atoms, 50 k-points, spin-polarised): from 87 s to 2.1 min (both of those: bands at 11 k-points) on 16 vCPUs (AMD EPYC), summing to 5.3 min.", "PBEsol+U single point, 6 runs (24 atoms, 12 k-points, spin-polarised): 11 to 18 s each on 4 vCPUs (AMD EPYC), summing to 91 s.", "PBEsol+U search for the lowest filling of the orbitals (24 atoms, 12 k-points, spin-polarised, light settings): 20 s on 4 vCPUs (AMD EPYC).", "Together these used 93 vCPU-minutes."]}}